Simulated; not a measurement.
{"formula": "CuF2·2H2O", "space_group": "C2/m", "property": "magnetic ground state among collinear orders", "method": {"name": "r²SCAN+U+rVV10 (U = 3 eV on Cu)", "program": "dft", "known_error": "It can choose the wrong order, or give one to a crystal that really has none, and on three antiferromagnets of divalent Cu in our tests, r²SCAN with a U made the strongest coupling 1.3 to 1.9 times the measured one. Its competing phases and elements may have used any of our builds. Put on one zero, their energies agreed within 0.13 meV per atom in nine of ten, but about one magnetic run in fifty ended in another state."}, "notes": ["The moments are spins alone, and a site's is that within a sphere whose radius is about 0.4 of its atom's shortest bond.", "In our tests on ten oxides and oxychlorides of divalent Cu, the gap in r²SCAN with a U missed measured ones by 0.4 eV on average, and was from 1.0 too narrow to 0.4 too wide."], "caution": "Some of these results are doubtful; see the notes after them.", "structure": {"cell": {"a": 6.363, "b": 7.368, "c": 3.202, "beta": 106.04}, "sites": [["Cu", "2a", 0, 0, 0], ["O", "4g", 0, 0.2608, 0], ["H", "8j", 0.1063, 0.3377, 0.2049], ["F", "4i", 0.2334, 0, 0.5289]], "relaxed_in": "r²SCAN+U+rVV10 (U = 3 eV on Cu)", "starting_structure": "a calculated one from the Materials Project"}, "values": {"magnetic_order": "antiferromagnetic", "kind_of_order_is_decided_in_this_method": true, "net_moment_μB_per_formula_unit": 0.0, "site_moments_μB": {"Cu": [0.8, -0.8], "F": [0.05, -0.05]}, "list_of_orders": [{"order": "the ground state's order (spins opposed in none of the Cu–Cu pairs at 3.20 Å, all at 4.87 Å and all at 5.32 Å)", "energy_meV_per_magnetic_atom": -6.8}, {"order": "spins opposed in half of the Cu–Cu pairs at 3.20 Å, half at 4.87 Å and all at 5.32 Å", "energy_meV_per_magnetic_atom": -6.8}, {"order": "spins opposed in all of the Cu–Cu pairs at 3.20 Å, none at 4.87 Å and all at 5.32 Å", "energy_meV_per_magnetic_atom": -6.8}, {"order": "spins opposed in none of the Cu–Cu pairs at 3.20 Å, half at 4.87 Å and half at 5.32 Å", "energy_meV_per_magnetic_atom": -3.5}, {"order": "parallel spins", "energy_meV_per_magnetic_atom": 0}]}, "ground_state": {"method": "r²SCAN+U+rVV10", "program": "dft", "energy_above_hull_meV_per_atom": 0}, "notes_on_the_results": {"notes": ["By their coarse meshes of k-points, the list's energies can be several meV off.", "Spins are parallel out to 3.20 Å, and opposed in all of the Cu–Cu pairs at 4.87 Å and in all at 5.32 Å. The spins form alternating (010) layers, 3.7 Å apart.", "This is the lowest state found from 13 collinear starts. The list's distances and energies, per Cu, are from rougher runs with fewer k-points, on the structure relaxed from parallel spins. With the two compared states relaxed and with the full k-points, this state lies 6.9 meV per Cu below parallel spins. The list leaves out further states, from −3.4 up.", "The electrons with a U may settle in several states, and this is the lowest that a search found in this cell."]}}